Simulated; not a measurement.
{"title": "SnH₂* → Sn* + H₂(g), bridging the two atoms of one dimer (Si and Si) on otherwise H-covered Si(001)-2×1", "sort": "elimination from an adsorbed fragment", "process": "epitaxy on Si from the vapour, or its doping, pretreatment or contamination", "equation": "SnH₂* → Sn* + H₂(g)", "surface": "H-covered Si(001)-2×1: rows of dimers, eight to a cell. Each dangling bond bears H, except at the reacting site. The site is the two atoms of one dimer (Si and Si), which the group bridges. In the equation, * marks a group on the surface.", "series": [{"series": "elimination from an adsorbed fragment, as the reaction changes (crystal: Si; face: (001)-2×1; cover of the other sites: H; bridging the two atoms of one dimer (Si and Si))", "what_changes": "the reaction", "here": "SnH₂* → Sn* + H₂(g)"}, {"series": "elimination from an adsorbed fragment, as the cover of the other sites changes (reaction: SnH₂* → Sn* + H₂(g); crystal: Si; face: (001)-2×1; bridging the two atoms of one dimer (Si and Si))", "what_changes": "the cover of the other sites", "here": "H"}, {"series": "elimination from an adsorbed fragment, as the crystal changes (reaction: SnH₂* → Sn* + H₂(g); face: (001)-2×1; cover of the other sites: H; site: the two atoms of one dimer, bridged)", "what_changes": "the crystal", "here": "Si, bridging the two atoms of one dimer (Si and Si)"}, {"series": "elimination from an adsorbed fragment, as the site changes (reaction: SnH₂* → Sn* + H₂(g); crystal: Si; face: (001)-2×1; cover of the other sites: H)", "what_changes": "the site", "here": "bridging the two atoms of one dimer (Si and Si)"}, {"series": "elimination from an adsorbed fragment, as the top layers change (reaction: SnH₂* → Sn* + H₂(g); crystal: Si; face: (001)-2×1; cover of the other sites: H; site: the two atoms of one dimer, bridged)", "what_changes": "the top layers", "here": "the crystal's own, bridging the two atoms of one dimer (Si and Si)"}], "method": {"slab": "The slab has 7 atomic layers, and was built at the bulk's r²SCAN+rVV10 lattice constants. Its lowest two layers are held, as is the underside's ending of H. The top's reconstruction and cover were chosen, and weren't tested against others. For this record DFT relaxed all but the 64 held atoms of the slab's 161 (SnSi₁₁₂H₄₈), in a periodic cell of 15.37 by 15.37 Å at 90° (2.36 nm²) that is 27.5 Å high.", "dft": "Plane-wave PAW DFT in our DFT code, with a cutoff of 510 eV (around which the plane waves fade out), the single k-point (0.25, 0.25), Gaussian smearing of 0.02 eV and a dipole correction. Each gas is one molecule in a box, at the same cutoff. Structures were converged on r²SCAN+rVV10's own forces, to 0.03 eV/Å unless a doubt says otherwise, by our optimiser, in which a learned potential only chooses the next point. Each energy is then a single point with a search for lower electronic states, magnetic ones included. The values in HSE06-D3(BJ), rev-vdW-DF2 and RPBE are such single points on r²SCAN+rVV10's structures, and not those methods' own minima or saddles. RPBE has no dispersion term, so can put a state that dispersion binds, as it does a large adsorbed molecule, far too high.", "search": "Paths were searched with the potential PET-MAD (PET-MAD-S 1.6, learned from r²SCAN without spin), with D3(BJ) added. From 2 choices of reacting atoms it relaxed 346 poses with the bonds half made, tried to climb from 27 of them to saddles, and drove the bonds from 78 other starts, and found 5 paths, repeats included. 2 of the lowest paths were then tried in DFT. A path, or another reaction altogether, may exist.", "zero_point_terms": "They are harmonic, from the vibrations of 5 atoms at and around the reacting bonds, with all the others held. Each is for r²SCAN+rVV10's own states, and needn't suit a method whose value is between others.", "warnings": "The optimiser's points go through the program's interface for dynamics, which can warn of a trajectory's energy whenever the search jumps to an unrelated structure. A real change of electronic state at a given structure shows against its single point, and is then listed as a doubt."}, "known_errors": ["This sort of step hasn't been checked against measurements. Where 17 of our saddles' energies from the gas were set against experiments, mostly for small molecules on silicon and metals, r²SCAN+rVV10 was off by 0.38 eV on average (70% of their mean size), and too low in 16. On the same structures the error was 0.30 eV (55%) in rev-vdW-DF2, 0.28 eV (51%) in RPBE.", "In 94 random steps of this kind, a second search with two to four times the tries found a path more than 0.1 eV lower, or one with no barrier, in 6, where barriers averaged 1.0 eV. Six slower ones hadn't ended, and neither search can find a mechanism that wasn't among its routes.", "On our structures, mostly of non-metals, VASP's single points repeated 133 of r²SCAN+rVV10's barriers to 0.008 eV on average (1% of their mean size), and 159 reaction energies to 0.012 eV (1%). A finer k-mesh moved such values by under 0.01 eV on average (under 1%), and by 0.17 eV at most.", "Energies are electronic ones, extrapolated to no smearing, with no zero-point, thermal or entropy terms and no spin–orbit coupling. They hold for this slab and coverage, and the slab's size wasn't varied for this case."], "reacting_bonds": {"where_the_product's_search_began": "the group's H leaves with one of its own H atoms", "bonds_to_form": ["H160–H161"], "bonds_to_break": ["Sn159–H160", "Sn159–H161"]}, "outcome": "No path for this step was found, so the barrier is unknown. One search ended thus: “It reacted in another way first.” The product is the lowest that a separate search with the potential found, relaxed by DFT.", "values": [{"quantity": "barrier", "definition": "No path was found.", "eV": null}, {"quantity": "reaction energy", "definition": "The energy of the products apart less that of the surface before the step. It's negative where the step releases energy.", "eV": {"r²SCAN+rVV10": 0.34, "HSE06-D3(BJ)": 0.34, "rev-vdW-DF2": 0.09, "RPBE": -0.01}, "agreement": "The slab's 3 methods with dispersion agree on the sign, and span 0.25 eV, or 74% of r²SCAN+rVV10's value.", "zero_point_term_to_add_eV": {"r²SCAN+rVV10": -0.08}}], "states": {"about": "All of these are r²SCAN+rVV10's, unless a key names another method. An atom's number is its place in the cell, and a bonded neighbour is any atom within about 1.3 times the sum of the covalent radii, which at a saddle can be a mere contact. Energies count from the surface before the step, with any arriving gas far away. Stiff vibrations are the harmonic ones above 1300 cm⁻¹, of the atoms around the reacting bonds alone. Bader's charges are left out where their basins were doubtful, and on a slab with covalent bonds between like atoms, where their signs can mislead. Löwdin's are on another scale, and are too positive by the electrons that their orbitals miss, as their mean shows. A slab's gap and edges are those of the whole thin slab at its k-points, surface states and underside included, so they aren't the material's own. Those points omit Γ, so they can overstate even the slab's gap, and serve only to compare states. Where a molecule has no bound empty level, its LUMO is a state of its box. The dipole is the whole cell's, and is positive where its positive end is on top.", "in_order": [{"state": "the surface before the step", "is": "a minimum", "energy_eV": 0.0, "lengths_Å": {"H160–H161": 2.83, "Sn159–H160": 1.71, "Sn159–H161": 1.71}, "stiff_vibrations_per_cm": [1884, 1908], "bonded_neighbours_Å": {"Sn159": "H160 1.71, H161 1.71, Si11 2.57, Si12 2.57", "H160": "Sn159 1.71", "H161": "Sn159 1.71"}, "loewdin_charges_e": {"Sn159": 0.41, "H160": -0.07, "H161": -0.07, "mean of all atoms": 0.04}, "gap_eV": {"r²SCAN+rVV10": 1.98, "HSE06-D3(BJ)": 2.41}, "band_edges_from_the_vacuum_eV": {"r²SCAN+rVV10": {"highest_filled": -5.3, "lowest_empty": -3.32}, "HSE06-D3(BJ)": {"highest_filled": -5.52, "lowest_empty": -3.12}}, "dipole_e_Å": 0.3}, {"state": "the surface after the step", "is": "a minimum", "bonded_neighbours_Å": {"Sn159": "Si12 2.61, Si11 2.61"}, "loewdin_charges_e": {"Sn159": 0.29, "mean of all atoms": 0.04}, "gap_eV": {"r²SCAN+rVV10": 0.79, "HSE06-D3(BJ)": 1.16}, "band_edges_from_the_vacuum_eV": {"r²SCAN+rVV10": {"highest_filled": -4.86, "lowest_empty": -4.07}, "HSE06-D3(BJ)": {"highest_filled": -5.02, "lowest_empty": -3.86}}, "dipole_e_Å": 0.38}, {"state": "the leaving gas", "is": "a molecule of H₂", "lengths_Å": {"H160–H161": 0.74}, "stiff_vibrations_per_cm": [4434], "bonded_neighbours_Å": {"H160": "H161 0.74", "H161": "H160 0.74"}, "loewdin_charges_e": {"H160": 0.04, "H161": 0.04, "mean of all atoms": 0.04}, "homo_lumo_gap_eV": {"r²SCAN+rVV10": 10.91, "HSE06-D3(BJ)": 11.49}}]}, "structures": {"about": "Positions in Å of the reacting groups and the atoms that hold them, with the vacuum along +z. The slab is periodic in its plane, so two bonded atoms may be printed a cell apart. The minima and saddles are r²SCAN+rVV10's.", "the surface before the step": "Si11 8.40 7.69 14.90; Si12 10.82 7.69 14.90; Sn159 9.61 7.69 17.17; H160 9.61 9.10 18.13; H161 9.61 6.27 18.12", "the surface after the step": "Si11 8.39 7.69 14.96; Si12 10.83 7.69 14.96; Sn159 9.61 6.90 17.13"}, "run_times": ["relaxations with the learned potential PET-MAD and D3(BJ) (161 atoms): 25 s on 8 vCPUs (AMD EPYC).", "search for the step's paths with the learned potential PET-MAD and D3(BJ), 2 runs (161 atoms): 6,482 to 28,117 s each on 16 vCPUs (AMD EPYC, Intel Xeon).", "search for the lowest product with the learned potential PET-MAD and D3(BJ) (161 atoms): 114 s on 16 vCPUs (AMD EPYC).", "r²SCAN+rVV10 relaxation in our DFT code, with the learned potential PET-MAD choosing the steps, 4 runs (159 to 161 atoms): 48 to 118 s each on 16 vCPUs (AMD EPYC, Intel Xeon).", "r²SCAN+rVV10 single point in our DFT code, with a search for lower electronic states, 5 runs (159 to 161 atoms): 116 to 636 s each on 16 vCPUs (AMD EPYC, Intel Xeon, Intel Xeon 6975P-C).", "r²SCAN+rVV10 relaxation of a molecule in our DFT code, with the learned potential PET-MAD choosing the steps (2 atoms): 13 s on 8 vCPUs (Intel Xeon).", "r²SCAN+rVV10 single point of a molecule in our DFT code, with a search for lower electronic states (2 atoms): 26 s on 8 vCPUs (Intel Xeon).", "rev-vdW-DF2 single point of a molecule in our DFT code, with a search for lower electronic states (2 atoms): 62 s on 8 vCPUs (Intel Xeon).", "RPBE single point of a molecule in our DFT code, with a search for lower electronic states (2 atoms): 20 s on 8 vCPUs (Intel Xeon).", "HSE06-D3(BJ) single point of a molecule in our DFT code, with a search for lower electronic states (2 atoms): 57 s on 8 vCPUs (Intel Xeon).", "rev-vdW-DF2 single point in our DFT code, with a search for lower electronic states, 4 runs (159 to 161 atoms): 93 to 144 s each on 16 vCPUs (AMD EPYC, AMD EPYC 9755, Intel Xeon).", "RPBE single point in our DFT code, with a search for lower electronic states, 4 runs (159 to 161 atoms): 120 to 153 s each on 16 vCPUs (AMD EPYC, AMD EPYC 9755, Intel Xeon).", "HSE06-D3(BJ) single point in our DFT code, with a search for lower electronic states, 3 runs (159 to 161 atoms): 24 to 34 s each on one H100.", "HSE06-D3(BJ) single point in our DFT code, with a search for lower electronic states (159 atoms): 758 s on 16 vCPUs (AMD EPYC).", "r²SCAN+rVV10 force constants by finite differences in our DFT code, 4 runs (159 to 161 atoms): 336 to 1,067 s each on 16 vCPUs (Intel Xeon, Intel Xeon 6975P-C).", "r²SCAN+rVV10 force constants by finite differences in our DFT code (2 atoms): 74 s on 8 vCPUs (AMD EPYC).", "r²SCAN+rVV10 search for saddles and their ends in our DFT code, with the learned potential PET-MAD choosing the steps (161 atoms): 11,084 s on 16 vCPUs (Intel Xeon)."]}